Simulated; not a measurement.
{"formula": "ErPtZn", "space_group": "Pnma", "property": "orbital make-up of the electronic states", "method": {"name": "r²SCAN, with Löwdin's projections of the states", "program": "our DFT code", "known_error": "In our tests on 61 crystals, our DFT code and VASP agreed within 0.05 eV on a centre and 1 point on a share nine times in ten, but another choice of orbitals often changes a share by 10 to 60% of itself, and typically moves a centre by 0.1 eV, or by 0.3 for an early metal's d and 0.7 for a metal's p."}, "notes": ["Our DFT code projects the states on free atoms' orbitals, made orthogonal by Löwdin's method, and our own script averages over energy, so counts and shares are approximate.", "A shell's centre is the mean energy of the middle 80% of its filled states, over all its element's atoms, and its marks are the means around their 10% and 90% points. Its count includes its share of the bonds, so a formally empty shell has one too.", "In our tests against measurement (in arXiv:1505.05245 and arXiv:2007.11150), r²SCAN put the d states of Zn and Cd 1.6 to 3.2 eV too high.", "Energies are from the Fermi level, and states are counted down to −12 eV, or −17 for Er 5d and Zn 3d. A shell may have gaps between its marks, so its centre is a mean and needn't be a level. Weight in a distant band can pull a mark far out, and the centre too.", "Densities of states are of both spins, and are converged to about 5%, except beside narrow peaks and in dips. Those at the Fermi level are averaged over about 0.1 eV, so beside a steep edge they take in its tail.", "The d shell of Er is wide enough to take in part of the neighbours' states, so its weight in the filled states and at the Fermi level can be too high.", "These states are calculated without spin–orbit coupling, which would split Pt 5d.", "The remaining notes are on the crystal's structure and ground state.", "Er is calculated as trivalent, with its 4f electrons held in the core, so their moment and levels are left out. Its PAW file is pslibrary's, regenerated with an added f projector that was set by agreement with VASP.", "The ground state's values with spin–orbit coupling are our DFT code's without it, plus the changes that VASP finds in r²SCAN, since our DFT code can't add it with our PAW files that hold 4f electrons in the core."], "caution": "Some of these results are doubtful; see the notes after them.", "values": {"filled_shells": {"Er 5d": {"electrons_per_atom": 2.3, "centre_eV": -2.95, "lower_mark_eV": -5.9, "upper_mark_eV": -0.3}, "Pt 5d": {"electrons_per_atom": 9.1, "centre_eV": -3.68, "lower_mark_eV": -5.0, "upper_mark_eV": -2.7}, "Zn 3d": {"electrons_per_atom": 10.0, "centre_eV": -7.38, "lower_mark_eV": -7.6, "upper_mark_eV": -6.9}}, "states_at_the_fermi_level_per_eV_per_atom": 0.43, "mean_states_per_eV_per_atom_in_ranges_from_the_fermi_level": {"−1.5 to 0 eV": 0.37, "−0.3 to 0 eV": 0.5, "0 to 0.3 eV": 0.37, "0 to 1.5 eV": 0.56}, "shares_at_the_fermi_level_percent": {"Er 5d": 48, "Pt 5d": 11, "Zn 3d": 1, "the rest": 40}, "states_at_the_fermi_level_per_eV_per_atom_of_its_element": {"Er 5d": 0.62, "Pt 5d": 0.14, "Zn 3d": 0.007}}, "structure": {"cell": {"a": 6.869, "b": 4.056, "c": 8.113}, "sites": [["Er", "4c", 0.0454, 0.25, 0.1851], ["Pt", "4c", 0.2493, 0.25, 0.8773], ["Zn", "4c", 0.1344, 0.25, 0.5631]], "relaxed_in": "r²SCAN", "starting_structure": "a calculated one from the Materials Project"}, "ground_state": {"method": "r²SCAN", "program": "our DFT code", "energy_above_hull_meV_per_atom": 0, "magnetic_order_without_4f_moments": "none"}, "notes_on_the_results": {"notes": ["Within 1.5 eV of the Fermi level the density of states, per eV and atom and averaged over about 0.1 eV, is highest (0.86) at +1.00 eV. It stays above half of that from +0.38 to +1.43 eV. Within 1.5 eV of the Fermi level it is lowest (0.23) at −1.15 eV.", "The rest of the states lies in shells that aren't named, such as most elements' outer s, or in no orbital, as between the atoms. At the Fermi level it is so large that the named shells are a poor description. Most metals' empty p shells aren't projected on, so their neighbours' counts and shares take in part of that weight.", "The remaining notes are on the crystal's structure and ground state.", "Learned potentials relaxed some other structures of this formula and put them higher, and DFT didn't calculate them, so one may still be lower."]}, "run_times": {"this_property": ["Our DFT code, r²SCAN single point with density of states (12 atoms, 225 k-points, 1,280-point k-mesh for the density of states): 45 s on 16 vCPUs (AMD EPYC)."]}}